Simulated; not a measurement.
{"formula": "BaMn(AsO4)2", "space_group": "C2/m", "property": "phonon spectrum", "method": {"name": "harmonic phonons by finite displacements in r²SCAN+U", "program": "The DFT code for the forces and phonopy 4.13 for the interpolation, with our own scripts for the force constants and sums", "known_error": "In our tests of r²SCAN on magnetic insulators, mostly with a U, the highest optical frequency at Γ, without any longitudinal shift, was typically 1% from the measured one and at worst 35% (17 crystals), and the entropy, which lacks the spins' part, up to 22% too low (4)."}, "notes": ["The force constants are from frozen waves at 8 distinct wavevectors, on a superlattice that is at least 9 Å across.", "Its magnetic state has less symmetry than its space group, as has any distortion that comes with it, which can split modes, and where it makes two kinds of one named point, the softer is listed.", "The LO–TO splitting is from Born charges and ε∞ found by perturbation theory with PBEsol+U, on the crystal as relaxed in PBEsol+U, with a U of 3.9 eV on Mn, so the longitudinal modes and the highest frequency are less sure than the rest.", "The optical frequencies at Γ are without the shift of the longitudinal modes.", "The sums over the modes are given whether or not the crystal survives to each temperature, and leave out anharmonicity, thermal expansion and the spins' part.", "An instability between the calculated wavevectors could be missed, as could a weak one to a uniform strain.", "The Debye temperature is that of a Debye spectrum with the same mean frequency, and can lie far from the usual one, which rests on the sound waves.", "The dispersion's lines are in the reciprocal axes of the conventional cell, and run from Γ up to the wave that doubles the primitive cell. A point with * is interpolated, which is least sure for the lowest branches, and can make a real mode imaginary. At ζ = 0 the longitudinal modes have their shift for that direction. On a superlattice under 10 Å across, a low mode with * can be off by half or more, as one was in our test of HfVGe. The moments make some equivalent directions unlike. Each line is only one of those, and its indices don't say which.", "Wavevectors q are in the reciprocal axes of the conventional cell.", "The remaining notes are on the crystal's structure and ground state.", "In our tests on oxides, the gap in r²SCAN with a U missed measured ones by 0.5 eV on average, and was about as often too wide as too narrow.", "r²SCAN+U can choose the wrong magnetic order, or give one to a crystal that really has none."], "caution": "Some of these results are doubtful; see the notes after them.", "values": {"has_imaginary_modes": null, "highest_frequency_cm-1": 936, "optical_frequencies_at_gamma_cm-1": [67, 75, 121, 136, 144, 161, 164, 193, 212, 219, 275, 302, 307, 315, 331, 358, 372, 379, 388, 416, 443, 480, 486, 539, 564, 714, 761, 773, 814, 847, 867, 870, 913], "highest_longitudinal_frequency_at_gamma_cm-1": 917, "frequencies_at_zone_boundary_cm-1": {"q = (1, 0, 1/2)": [15, 89, 99, 101, 122, 122, 129, 150, 167, 169, 198, 232, 240, 268, 273, 275, 312, 317, 318, 356, 366, 427, 435, 452, 493, 513, 515, 604, 714, 762, 774, 849, 850, 871, 873, 925], "q = (0, 0, 1/2)": [39, 51, 57, 58, 88, 106, 109, 156, 167, 176, 184, 222, 235, 269, 298, 306, 311, 343, 362, 371, 379, 387, 416, 440, 483, 492, 538, 596, 714, 761, 778, 813, 866, 871, 912, 913], "q = (1/2, 1/2, 0)": [44, 61, 85, 103, 117, 123, 150, 160, 174, 224, 235, 257, 259, 262, 278, 283, 291, 308, 322, 363, 364, 398, 415, 482, 493, 509, 512, 565, 750, 758, 793, 841, 856, 869, 872, 918], "q = (1, 0, 0)": [54, 69, 103, 103, 111, 125, 129, 147, 156, 181, 197, 233, 236, 273, 276, 287, 301, 314, 317, 359, 360, 428, 438, 456, 490, 506, 526, 598, 714, 762, 775, 849, 849, 865, 875, 930], "q = (1/2, 1/2, 1/2)": [62, 75, 79, 104, 105, 129, 157, 160, 167, 223, 226, 259, 260, 269, 277, 288, 297, 306, 320, 357, 365, 400, 415, 467, 490, 512, 527, 564, 751, 757, 794, 839, 850, 861, 879, 918]}, "dispersion_cm-1": {"(ζ, 0, 0)": {"ζ = 0": [0, 0, 0, 67, 82, 121, 137, 144, 161, 164, 193, 219, 222, 275, 302, 315, 315, 341, 372, 379, 382, 388, 416, 443, 480, 516, 539, 564, 714, 761, 814, 823, 861, 870, 911, 913], "ζ = 1/2*": [52, 57, 78, 88, 97, 107, 132, 143, 152, 178, 186, 226, 242, 272, 275, 301, 304, 330, 349, 350, 389, 409, 443, 443, 485, 487, 553, 578, 714, 761, 788, 841, 857, 865, 883, 936], "ζ = 1": [54, 69, 103, 103, 111, 125, 129, 147, 156, 181, 197, 233, 236, 273, 276, 287, 301, 314, 317, 359, 360, 428, 438, 456, 490, 506, 526, 598, 714, 762, 775, 849, 849, 865, 875, 930]}, "(0, ζ, 0)": {"ζ = 0": [0, 0, 0, 75, 83, 121, 136, 144, 161, 170, 193, 212, 219, 275, 307, 315, 331, 358, 371, 372, 385, 388, 416, 443, 485, 486, 539, 564, 761, 773, 814, 839, 847, 867, 870, 913], "ζ = 1/2*": [40, 69, 86, 108, 120, 125, 148, 169, 173, 217, 231, 246, 259, 267, 269, 297, 299, 307, 329, 356, 373, 374, 444, 466, 481, 512, 534, 555, 751, 767, 791, 834, 860, 864, 876, 913], "ζ = 1": [54, 69, 103, 103, 111, 125, 129, 147, 156, 181, 197, 233, 236, 273, 276, 287, 301, 314, 317, 359, 360, 428, 438, 456, 490, 506, 526, 598, 714, 762, 775, 849, 849, 865, 875, 930]}, "(0, 0, ζ)": {"ζ = 0": [0, 0, 0, 67, 75, 121, 144, 161, 164, 166, 193, 213, 219, 275, 302, 308, 315, 340, 358, 372, 379, 388, 416, 443, 480, 491, 539, 591, 714, 761, 778, 814, 866, 870, 905, 913], "ζ = 1/4*": [30, 30, 53, 59, 70, 114, 131, 157, 168, 172, 187, 220, 225, 272, 304, 304, 313, 341, 360, 371, 379, 388, 416, 441, 481, 491, 538, 594, 714, 761, 778, 813, 866, 871, 908, 913], "ζ = 1/2": [39, 51, 57, 58, 88, 106, 109, 156, 167, 176, 184, 222, 235, 269, 298, 306, 311, 343, 362, 371, 379, 387, 416, 440, 483, 492, 538, 596, 714, 761, 778, 813, 866, 871, 912, 913]}}, "density_of_states": {"bin_width_cm-1": 50, "percent_of_modes": [2, 8, 10, 8, 6, 9, 9, 7, 5, 6, 4, 3, 0, 0, 2, 6, 3, 8, 3]}, "mean_frequency_cm-1": 401, "mean_frequency_by_element_cm-1": {"Ba": 86, "Mn": 348, "As": 325, "O": 466}, "debye_temperature_of_the_mean_frequency_K": 769, "widest_gap_cm-1": 109, "branch_groups": [{"branches": 28, "range_cm-1": [0, 604], "kinetic_energy_percent": {"O": 61, "As": 18, "Ba": 11, "Mn": 11}}, {"branches": 8, "range_cm-1": [713, 936], "kinetic_energy_percent": {"O": 87, "As": 12}}], "zero_point_energy_meV_per_atom": 74.5, "vibrational_free_energy_meV_per_atom": {"50 K": 74, "100 K": 72, "200 K": 63, "298 K": 46, "600 K": -40, "1000 K": -207}, "vibrational_entropy_J_per_K_mol_atoms": {"50 K": 1.8, "100 K": 5.6, "200 K": 13.2, "298 K": 19.6, "600 K": 34.0, "1000 K": 45.9}, "isochoric_heat_capacity_J_per_K_mol_atoms": {"50 K": 3.3, "100 K": 7.8, "200 K": 14.3, "298 K": 18.0, "600 K": 22.5, "1000 K": 24.0}, "isochoric_specific_heat_at_298_K_J_per_g_K": 0.46, "mean_on_site_force_constant_N_per_m": {"Ba": 76, "Mn": 475, "As": 746, "O": 269}, "rms_displacement_along_one_axis_at_298_K_Å": null, "rms_displacement_along_one_axis_at_0_K_Å": null, "rms_displacement_by_axis_at_298_K_Å": null}, "structure": {"cell": {"a": 8.114, "b": 5.345, "c": 7.764, "beta": 94.96}, "sites": [["Ba", "2a", 0, 0, 0], ["Mn", "2c", 0, 0, 0.5], ["As", "4i", 0.3717, 0, 0.6922], ["O", "4i", 0.2302, 0, 0.521], ["O", "4i", 0.3149, 0, 0.8927], ["O", "8j", 0.0029, 0.244, 0.3214]], "relaxed_in": "r²SCAN+U (U = 1.7 eV on Mn)", "starting_structure": "a calculated one from the Alexandria database"}, "ground_state": {"method": "r²SCAN+U", "program": "dft", "energy_above_hull_meV_per_atom": 3, "magnetic_order": "antiferromagnetic"}, "notes_on_the_results": {"notes": ["The zone's boundary is listed only where a wave doubles the cell. The softest mode there has 71% of its kinetic energy on Ba and 27% on O, and moves the atoms mostly along b. Ba moves furthest.", "A mode at Γ or on the zone's boundary is too soft, beside the calculation's noise, to be sure of its frequency or that it's real, so the displacements are unsettled and may be far off, and the sums at 50 to 200 K are less sure than the rest.", "The forces are those of its calculated antiferromagnetic order at 0 K."]}, "run_times": {"this_property": ["r²SCAN+U single point, 178 runs (spin-polarised): from 26 s (24 atoms, 72 k-points) to 95 s (48 atoms, 36 k-points) on 16 vCPUs, summing to 2.4 h.", "PBEsol+U single point (24 atoms, 45 k-points, spin-polarised): 28 s on 4 vCPUs (Intel Xeon 6975P-C).", "PBEsol+U single point (24 atoms, 128 k-points, spin-polarised): 18 s on 16 vCPUs (AMD EPYC).", "PBEsol+U relaxation (24 atoms, 45 k-points, spin-polarised, 6 steps): 49 s on 4 vCPUs (Intel Xeon 6975P-C).", "PBEsol+U single point with band energies, 2 runs (24 atoms, 128 k-points, spin-polarised): 40 s (bands at 97 k-points) and 41 s (bands at 147 k-points) on 16 vCPUs.", "PBEsol+U single point with band energies (24 atoms, 128 k-points, bands at 30 k-points, spin-polarised): 1.9 min on 4 vCPUs (Intel Xeon Platinum 8259CL).", "PBEsol+U DFPT permittivity and Born charges with their ground state (24 atoms, 54 k-points, 96-point k-mesh for the field's response in a reduced basis, spin-polarised): 3.8 min on 16 vCPUs (AMD EPYC).", "phonopy, phonon spectrum and thermal properties from given force constants (12 atoms): 14 s on 4 vCPUs (Intel Xeon).", "phonopy, phonon density of states from given force constants (12 atoms): 7 s on 4 vCPUs (Intel Xeon).", "phonopy, phonon dispersion from given force constants (12 atoms): 2 s on 4 vCPUs (Intel Xeon).", "Together these used 41 vCPU-hours."]}}